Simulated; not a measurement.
{"series": "Adatoms at an A step (with a square microfacet) of Os(0001)", "what_changes": "the adatom", "about": "These values are gathered from the members' own records, and the series may have further members that aren't given here. A pair of members is compared in the methods that have both. The methods disagree on it if two put it in opposite orders, each by more than any stated margin, and it's otherwise too close to tell if one is within that margin. Signs are counted likewise. A percentage is null where the mean size is within the margin. Agreement between methods doesn't show that they're right.", "quantities": [{"quantity": "barrier for hopping along the step's foot, in eV", "methods_and_checks": ["Plane-wave PAW in the DFT code. Sites and paths were searched on a learned potential that was corrected to each member's first method, and were converged in every semilocal one, while any hybrid's values are single points. The steps lie only four to six rows apart, and wider terraces weren't tried. That, the slab's thinness and its k-mesh can each move a small value by a large part of itself. A barrier for hopping is the highest saddle on the lowest route that was found from the adatom's lowest site to a copy of it, less that site's energy. Against 5 measured barriers along steps, r²SCAN+rVV10's median error is 35% (0.27 eV), and against 10 measured Ehrlich–Schwoebel barriers it is 0.15 eV (120% of their mean size), with 0.68 eV the worst. PBEsol's are 39% and 136%, and RPBE's 30% and 98%. Always guessing the median measured value would err by 18% and 0.05 eV (44%), so both miss our marks. It was noticed afterwards that one measured descent probably counts from a trap at the step's brink. Counted so, r²SCAN+rVV10's median error falls to 0.10 eV (85%), which still misses. Real steps have kinks, at which descent can be easier."], "members": [{"member": "Mg", "r²SCAN+rVV10": 0.397, "PBEsol": 0.379, "RPBE": 0.368}, {"member": "Al", "r²SCAN+rVV10": 0.852, "PBEsol": 0.813, "RPBE": 0.778}, {"member": "Ti", "note": "Its own record lists a doubt.", "r²SCAN+rVV10": 0.831, "PBEsol": 0.838, "RPBE": 0.786}, {"member": "Cr", "note": "Its own record lists a doubt.", "r²SCAN+rVV10": 0.642, "PBEsol": 0.9, "RPBE": 0.682}, {"member": "Mn", "r²SCAN+rVV10": 0.612, "PBEsol": 0.754, "RPBE": 0.614}, {"member": "Fe", "r²SCAN+rVV10": 0.828, "PBEsol": 1.008, "RPBE": 0.836}, {"member": "Co", "r²SCAN+rVV10": 0.883, "PBEsol": 1.156, "RPBE": 0.982}, {"member": "Ni", "note": "Its own record lists a doubt.", "r²SCAN+rVV10": 0.985, "PBEsol": 0.981, "RPBE": 0.851}, {"member": "Cu", "r²SCAN+rVV10": 0.674, "PBEsol": 0.682, "RPBE": 0.559}, {"member": "Zn", "r²SCAN+rVV10": 0.6, "PBEsol": 0.59, "RPBE": 0.479}, {"member": "Zr", "note": "Its own record lists a doubt.", "r²SCAN+rVV10": 0.713, "PBEsol": 0.731, "RPBE": 0.692}, {"member": "Nb", "r²SCAN+rVV10": 1.111, "PBEsol": 1.144, "RPBE": 1.068}, {"member": "Mo", "r²SCAN+rVV10": 1.463, "PBEsol": 1.493, "RPBE": 1.376}, {"member": "Ru", "r²SCAN+rVV10": 1.265, "PBEsol": 1.505, "RPBE": 1.323}, {"member": "Rh", "r²SCAN+rVV10": 1.161, "PBEsol": 1.178, "RPBE": 1.03}, {"member": "Pd", "r²SCAN+rVV10": 0.718, "PBEsol": 0.758, "RPBE": 0.618}, {"member": "Ag", "r²SCAN+rVV10": 0.372, "PBEsol": 0.411, "RPBE": 0.296}, {"member": "In", "r²SCAN+rVV10": 0.495, "PBEsol": 0.481, "RPBE": 0.388}, {"member": "Sn", "r²SCAN+rVV10": 0.629, "PBEsol": 0.605, "RPBE": 0.524}, {"member": "Sb", "r²SCAN+rVV10": 0.735, "PBEsol": 0.715, "RPBE": 0.659}, {"member": "Hf", "note": "Its own record lists a doubt.", "r²SCAN+rVV10": 0.816, "PBEsol": 0.812, "RPBE": 0.769}, {"member": "Ta", "r²SCAN+rVV10": 1.211, "PBEsol": 1.222, "RPBE": 1.143}, {"member": "W", "r²SCAN+rVV10": 1.567, "PBEsol": 1.573, "RPBE": 1.465}, {"member": "Os", "r²SCAN+rVV10": 1.67, "PBEsol": 1.851, "RPBE": 1.666}, {"member": "Ir", "r²SCAN+rVV10": 1.501, "PBEsol": 1.506, "RPBE": 1.352}, {"member": "Pt", "r²SCAN+rVV10": 0.982, "PBEsol": 1.015, "RPBE": 0.865}, {"member": "Au", "r²SCAN+rVV10": 0.517, "PBEsol": 0.561, "RPBE": 0.42}, {"member": "Bi", "r²SCAN+rVV10": 0.588, "PBEsol": 0.575, "RPBE": 0.529}], "agreement": {"margin": 0.02, "all methods": {"on_each_member's_sign": {"agree": 28, "disagree": 0}, "on_each_pair's_order": {"agree": 339, "disagree": 21, "too_close_to_tell": 18}}, "PBEsol against r²SCAN+rVV10": {"on_each_member's_sign": {"agree": 28, "disagree": 0}, "on_each_pair's_order": {"agree": 342, "disagree": 16, "too_close_to_tell": 20}, "mean_difference": 0.0507, "mean_absolute_difference_as_percent_of_the_mean_size": 6.9, "mean_absolute_difference_in_changes_between_members_as_percent_of_their_mean_size": 22.4}, "RPBE against r²SCAN+rVV10": {"on_each_member's_sign": {"agree": 28, "disagree": 0}, "on_each_pair's_order": {"agree": 351, "disagree": 10, "too_close_to_tell": 17}, "mean_difference": -0.0607, "mean_absolute_difference_as_percent_of_the_mean_size": 8.5, "mean_absolute_difference_in_changes_between_members_as_percent_of_their_mean_size": 17.1}}}, {"quantity": "Ehrlich–Schwoebel barrier, by a hop, in eV", "methods_and_checks": ["Plane-wave PAW in the DFT code. Sites and paths were searched on a learned potential that was corrected to each member's first method, and were converged in every semilocal one, while any hybrid's values are single points. The steps lie only four to six rows apart, and wider terraces weren't tried. That, the slab's thinness and its k-mesh can each move a small value by a large part of itself. An Ehrlich–Schwoebel barrier is the descent's saddle less that of the terrace's hop. Against 5 measured barriers along steps, r²SCAN+rVV10's median error is 35% (0.27 eV), and against 10 measured Ehrlich–Schwoebel barriers it is 0.15 eV (120% of their mean size), with 0.68 eV the worst. PBEsol's are 39% and 136%, and RPBE's 30% and 98%. Always guessing the median measured value would err by 18% and 0.05 eV (44%), so both miss our marks. It was noticed afterwards that one measured descent probably counts from a trap at the step's brink. Counted so, r²SCAN+rVV10's median error falls to 0.10 eV (85%), which still misses. Real steps have kinks, at which descent can be easier."], "members": [{"member": "Mg", "r²SCAN+rVV10": 0.248, "PBEsol": 0.235, "RPBE": 0.161}, {"member": "Al", "r²SCAN+rVV10": 0.06, "PBEsol": 0.085, "RPBE": 0.025}, {"member": "Ti", "note": "Its own record lists a doubt.", "r²SCAN+rVV10": 0.619, "PBEsol": 0.593, "RPBE": 0.516}, {"member": "Cr", "note": "Its own record lists a doubt.", "r²SCAN+rVV10": 0.209, "PBEsol": 0.203, "RPBE": 0.124}, {"member": "Mn", "r²SCAN+rVV10": 0.216, "PBEsol": 0.256, "RPBE": 0.149}, {"member": "Fe", "r²SCAN+rVV10": 0.353, "PBEsol": 0.286, "RPBE": 0.2}, {"member": "Co", "r²SCAN+rVV10": 0.132, "PBEsol": 0.192, "RPBE": 0.062}, {"member": "Ni", "note": "Its own record lists a doubt.", "r²SCAN+rVV10": 0.095, "PBEsol": 0.105, "RPBE": 0.001}, {"member": "Cu", "r²SCAN+rVV10": 0.104, "PBEsol": 0.087, "RPBE": -0.013}, {"member": "Zn", "r²SCAN+rVV10": -0.011, "PBEsol": -0.031, "RPBE": -0.098}, {"member": "Zr", "note": "Its own record lists a doubt.", "r²SCAN+rVV10": 0.729, "PBEsol": 0.727, "RPBE": 0.623}, {"member": "Nb", "r²SCAN+rVV10": 0.698, "PBEsol": 0.71, "RPBE": 0.596}, {"member": "Mo", "r²SCAN+rVV10": 0.381, "PBEsol": 0.541, "RPBE": 0.378}, {"member": "Ru", "r²SCAN+rVV10": 0.085, "PBEsol": 0.033, "RPBE": -0.086}, {"member": "Rh", "r²SCAN+rVV10": -0.059, "PBEsol": -0.042, "RPBE": -0.15}, {"member": "Pd", "r²SCAN+rVV10": 0.086, "PBEsol": 0.09, "RPBE": -0.011}, {"member": "Ag", "r²SCAN+rVV10": 0.093, "PBEsol": 0.058, "RPBE": -0.037}, {"member": "In", "r²SCAN+rVV10": 0.086, "PBEsol": 0.063, "RPBE": 0.113}, {"member": "Sn", "r²SCAN+rVV10": 0.093, "PBEsol": 0.104, "RPBE": 0.04}, {"member": "Sb", "r²SCAN+rVV10": -0.114, "PBEsol": -0.066, "RPBE": -0.161}, {"member": "Hf", "note": "Its own record lists a doubt.", "r²SCAN+rVV10": 0.742, "PBEsol": 0.718, "RPBE": 0.611}, {"member": "Ta", "r²SCAN+rVV10": 0.84, "PBEsol": 0.82, "RPBE": 0.704}, {"member": "W", "r²SCAN+rVV10": 0.531, "PBEsol": 0.668, "RPBE": 0.477}, {"member": "Os", "r²SCAN+rVV10": -0.061, "PBEsol": -0.014, "RPBE": -0.15}, {"member": "Ir", "r²SCAN+rVV10": -0.338, "PBEsol": -0.325, "RPBE": -0.454}, {"member": "Pt", "r²SCAN+rVV10": -0.314, "PBEsol": -0.279, "RPBE": -0.389}, {"member": "Au", "r²SCAN+rVV10": -0.213, "PBEsol": -0.223, "RPBE": -0.303}, {"member": "Bi", "r²SCAN+rVV10": -0.055, "PBEsol": -0.015, "RPBE": -0.115}], "agreement": {"margin": 0.02, "all methods": {"on_each_member's_sign": {"agree": 20, "disagree": 2, "too_close_to_tell": 6}, "on_each_pair's_order": {"agree": 332, "disagree": 13, "too_close_to_tell": 33}}, "PBEsol against r²SCAN+rVV10": {"on_each_member's_sign": {"agree": 25, "disagree": 0, "too_close_to_tell": 3}, "on_each_pair's_order": {"agree": 337, "disagree": 5, "too_close_to_tell": 36}, "mean_difference": 0.0123, "mean_absolute_difference_as_percent_of_the_mean_size": 12.9, "mean_absolute_difference_in_changes_between_members_as_percent_of_their_mean_size": 14.5}, "RPBE against r²SCAN+rVV10": {"on_each_member's_sign": {"agree": 22, "disagree": 2, "too_close_to_tell": 4}, "on_each_pair's_order": {"agree": 338, "disagree": 6, "too_close_to_tell": 34}, "mean_difference": -0.0865, "mean_absolute_difference_as_percent_of_the_mean_size": 32.7, "mean_absolute_difference_in_changes_between_members_as_percent_of_their_mean_size": 13.1}}}, {"quantity": "energy at the step's foot, from the terrace, in eV", "methods_and_checks": ["Plane-wave PAW in the DFT code. Sites and paths were searched on a learned potential that was corrected to each member's first method, and were converged in every semilocal one, while any hybrid's values are single points. The steps lie only four to six rows apart, and wider terraces weren't tried. That, the slab's thinness and its k-mesh can each move a small value by a large part of itself. It is negative where the step's foot binds the adatom more strongly than the terrace does. It wasn't checked against measurements."], "members": [{"member": "Mg", "r²SCAN+rVV10": -0.993, "PBEsol": -0.963, "RPBE": -0.896}, {"member": "Al", "r²SCAN+rVV10": -1.452, "PBEsol": -1.419, "RPBE": -1.286}, {"member": "Ti", "note": "Its own record lists a doubt.", "r²SCAN+rVV10": -1.276, "PBEsol": -1.245, "RPBE": -1.115}, {"member": "Cr", "note": "Its own record lists a doubt.", "r²SCAN+rVV10": -1.178, "PBEsol": -1.245, "RPBE": -1.077}, {"member": "Mn", "r²SCAN+rVV10": -1.1, "PBEsol": -1.166, "RPBE": -0.98}, {"member": "Fe", "r²SCAN+rVV10": -1.135, "PBEsol": -1.182, "RPBE": -0.998}, {"member": "Co", "r²SCAN+rVV10": -1.187, "PBEsol": -1.157, "RPBE": -1.007}, {"member": "Ni", "note": "Its own record lists a doubt.", "r²SCAN+rVV10": -1.102, "PBEsol": -1.097, "RPBE": -0.931}, {"member": "Cu", "r²SCAN+rVV10": -0.994, "PBEsol": -0.981, "RPBE": -0.8}, {"member": "Zn", "r²SCAN+rVV10": -1.086, "PBEsol": -1.041, "RPBE": -0.862}, {"member": "Zr", "note": "Its own record lists a doubt.", "r²SCAN+rVV10": -1.426, "PBEsol": -1.402, "RPBE": -1.242}, {"member": "Nb", "r²SCAN+rVV10": -1.501, "PBEsol": -1.489, "RPBE": -1.295}, {"member": "Mo", "r²SCAN+rVV10": -1.517, "PBEsol": -1.513, "RPBE": -1.292}, {"member": "Ru", "r²SCAN+rVV10": -1.478, "PBEsol": -1.475, "RPBE": -1.24}, {"member": "Rh", "r²SCAN+rVV10": -1.382, "PBEsol": -1.391, "RPBE": -1.16}, {"member": "Pd", "r²SCAN+rVV10": -1.15, "PBEsol": -1.17, "RPBE": -0.931}, {"member": "Ag", "r²SCAN+rVV10": -0.766, "PBEsol": -0.785, "RPBE": -0.552}, {"member": "In", "r²SCAN+rVV10": -1.177, "PBEsol": -1.126, "RPBE": -0.874}, {"member": "Sn", "r²SCAN+rVV10": -1.292, "PBEsol": -1.257, "RPBE": -1.05}, {"member": "Sb", "r²SCAN+rVV10": -1.264, "PBEsol": -1.253, "RPBE": -1.064}, {"member": "Hf", "note": "Its own record lists a doubt.", "r²SCAN+rVV10": -1.552, "PBEsol": -1.491, "RPBE": -1.335}, {"member": "Ta", "r²SCAN+rVV10": -1.653, "PBEsol": -1.609, "RPBE": -1.415}, {"member": "W", "r²SCAN+rVV10": -1.676, "PBEsol": -1.649, "RPBE": -1.421}, {"member": "Os", "r²SCAN+rVV10": -1.629, "PBEsol": -1.635, "RPBE": -1.366}, {"member": "Ir", "r²SCAN+rVV10": -1.556, "PBEsol": -1.57, "RPBE": -1.298}, {"member": "Pt", "r²SCAN+rVV10": -1.405, "PBEsol": -1.423, "RPBE": -1.153}, {"member": "Au", "r²SCAN+rVV10": -0.969, "PBEsol": -0.993, "RPBE": -0.701}, {"member": "Bi", "r²SCAN+rVV10": -1.209, "PBEsol": -1.187, "RPBE": -1.014}], "agreement": {"margin": 0.02, "all methods": {"on_each_member's_sign": {"agree": 28, "disagree": 0}, "on_each_pair's_order": {"agree": 324, "disagree": 16, "too_close_to_tell": 38}}, "PBEsol against r²SCAN+rVV10": {"on_each_member's_sign": {"agree": 28, "disagree": 0}, "on_each_pair's_order": {"agree": 339, "disagree": 9, "too_close_to_tell": 30}, "mean_difference": 0.00682, "mean_absolute_difference_as_percent_of_the_mean_size": 2.1, "mean_absolute_difference_in_changes_between_members_as_percent_of_their_mean_size": 13.8}, "RPBE against r²SCAN+rVV10": {"on_each_member's_sign": {"agree": 28, "disagree": 0}, "on_each_pair's_order": {"agree": 340, "disagree": 10, "too_close_to_tell": 28}, "mean_difference": 0.205, "mean_absolute_difference_as_percent_of_the_mean_size": 15.9, "mean_absolute_difference_in_changes_between_members_as_percent_of_their_mean_size": 21.3}}}, {"quantity": "adsorption energy at the step's foot, in eV", "methods_and_checks": ["Plane-wave PAW in the DFT code. Sites and paths were searched on a learned potential that was corrected to each member's first method, and were converged in every semilocal one, while any hybrid's values are single points. The steps lie only four to six rows apart, and wider terraces weren't tried. That, the slab's thinness and its k-mesh can each move a small value by a large part of itself. An adsorption energy is from the clean slab and the free atom, and is negative where the atom binds. Against 26 measured adsorption energies of metal atoms, nearly all on metals, r²SCAN+rVV10's median error is 26% (0.53 eV; always guessing the measured median gives 15%), and it binds too strongly in 21. That misses our mark of 10%."], "members": [{"member": "Mg", "r²SCAN+rVV10": -3.68, "PBEsol": -3.5, "RPBE": -2.836}, {"member": "Al", "r²SCAN+rVV10": -5.842, "PBEsol": -5.792, "RPBE": -4.917}, {"member": "Ti", "note": "Its own record lists a doubt.", "r²SCAN+rVV10": -7.061, "PBEsol": -7.836, "RPBE": -6.645}, {"member": "Cr", "note": "Its own record lists a doubt.", "r²SCAN+rVV10": -4.449, "PBEsol": -5.005, "RPBE": -3.943}, {"member": "Mn", "r²SCAN+rVV10": -4.813, "PBEsol": -5.198, "RPBE": -4.102}, {"member": "Fe", "r²SCAN+rVV10": -5.618, "PBEsol": -6.144, "RPBE": -4.842}, {"member": "Co", "r²SCAN+rVV10": -5.356, "PBEsol": -6.129, "RPBE": -4.707}, {"member": "Ni", "note": "Its own record lists a doubt.", "r²SCAN+rVV10": -5.396, "PBEsol": -6.053, "RPBE": -4.756}, {"member": "Cu", "r²SCAN+rVV10": -4.709, "PBEsol": -4.643, "RPBE": -3.628}, {"member": "Zn", "r²SCAN+rVV10": -3.022, "PBEsol": -2.866, "RPBE": -1.95}, {"member": "Zr", "note": "Its own record lists a doubt.", "r²SCAN+rVV10": -8.498, "PBEsol": -9.113, "RPBE": -7.782}, {"member": "Nb", "r²SCAN+rVV10": -8.274, "PBEsol": -8.999, "RPBE": -7.613}, {"member": "Mo", "r²SCAN+rVV10": -6.532, "PBEsol": -7.548, "RPBE": -6.074}, {"member": "Ru", "r²SCAN+rVV10": -6.939, "PBEsol": -7.926, "RPBE": -6.256}, {"member": "Rh", "r²SCAN+rVV10": -6.557, "PBEsol": -7.359, "RPBE": -5.792}, {"member": "Pd", "r²SCAN+rVV10": -5.402, "PBEsol": -5.41, "RPBE": -4.127}, {"member": "Ag", "r²SCAN+rVV10": -3.761, "PBEsol": -3.706, "RPBE": -2.668}, {"member": "In", "r²SCAN+rVV10": -4.617, "PBEsol": -4.541, "RPBE": -3.52}, {"member": "Sn", "r²SCAN+rVV10": -5.961, "PBEsol": -5.984, "RPBE": -4.893}, {"member": "Sb", "r²SCAN+rVV10": -5.862, "PBEsol": -6.029, "RPBE": -4.885}, {"member": "Hf", "note": "Its own record lists a doubt.", "r²SCAN+rVV10": -8.963, "PBEsol": -9.18, "RPBE": -7.811}, {"member": "Ta", "r²SCAN+rVV10": -9.577, "PBEsol": -10.054, "RPBE": -8.514}, {"member": "W", "r²SCAN+rVV10": -8.438, "PBEsol": -9.189, "RPBE": -7.675}, {"member": "Os", "r²SCAN+rVV10": -8.224, "PBEsol": -9.072, "RPBE": -7.318}, {"member": "Ir", "r²SCAN+rVV10": -7.915, "PBEsol": -8.652, "RPBE": -6.942}, {"member": "Pt", "r²SCAN+rVV10": -7.081, "PBEsol": -7.342, "RPBE": -5.872}, {"member": "Au", "r²SCAN+rVV10": -4.609, "PBEsol": -4.558, "RPBE": -3.342}, {"member": "Bi", "r²SCAN+rVV10": -5.378, "PBEsol": -5.62, "RPBE": -4.501}], "agreement": {"margin": 0.02, "all methods": {"on_each_member's_sign": {"agree": 28, "disagree": 0}, "on_each_pair's_order": {"agree": 345, "disagree": 26, "too_close_to_tell": 7}}, "PBEsol against r²SCAN+rVV10": {"on_each_member's_sign": {"agree": 28, "disagree": 0}, "on_each_pair's_order": {"agree": 347, "disagree": 23, "too_close_to_tell": 8}, "mean_difference": -0.39, "mean_absolute_difference_as_percent_of_the_mean_size": 7.1, "mean_absolute_difference_in_changes_between_members_as_percent_of_their_mean_size": 22.3}, "RPBE against r²SCAN+rVV10": {"on_each_member's_sign": {"agree": 28, "disagree": 0}, "on_each_pair's_order": {"agree": 361, "disagree": 11, "too_close_to_tell": 6}, "mean_difference": 0.879, "mean_absolute_difference_as_percent_of_the_mean_size": 14.3, "mean_absolute_difference_in_changes_between_members_as_percent_of_their_mean_size": 14.0}}}, {"quantity": "Ehrlich–Schwoebel barrier, by exchange, in eV", "methods_and_checks": ["Plane-wave PAW in the DFT code. Sites and paths were searched on a learned potential that was corrected to each member's first method, and were converged in every semilocal one, while any hybrid's values are single points. The steps lie only four to six rows apart, and wider terraces weren't tried. That, the slab's thinness and its k-mesh can each move a small value by a large part of itself. An Ehrlich–Schwoebel barrier is the descent's saddle less that of the terrace's hop. Against 5 measured barriers along steps, r²SCAN+rVV10's median error is 35% (0.27 eV), and against 10 measured Ehrlich–Schwoebel barriers it is 0.15 eV (120% of their mean size), with 0.68 eV the worst. PBEsol's are 39% and 136%, and RPBE's 30% and 98%. Always guessing the median measured value would err by 18% and 0.05 eV (44%), so both miss our marks. It was noticed afterwards that one measured descent probably counts from a trap at the step's brink. Counted so, r²SCAN+rVV10's median error falls to 0.10 eV (85%), which still misses. Real steps have kinks, at which descent can be easier."], "members": [{"member": "Ti", "note": "Its own record lists a doubt.", "r²SCAN+rVV10": 0.927, "PBEsol": 0.948, "RPBE": 0.83}, {"member": "Cr", "note": "Its own record lists a doubt.", "PBEsol": 0.754}, {"member": "Zr", "note": "Its own record lists a doubt.", "r²SCAN+rVV10": 1.025, "PBEsol": 1.018, "RPBE": 0.901}, {"member": "Nb", "r²SCAN+rVV10": 0.579, "PBEsol": 0.575, "RPBE": 0.507}, {"member": "Mo", "r²SCAN+rVV10": 0.372, "PBEsol": 0.373, "RPBE": 0.354}, {"member": "Ru", "r²SCAN+rVV10": 0.351, "PBEsol": 0.205, "RPBE": 0.24}, {"member": "Rh", "r²SCAN+rVV10": 0.442, "PBEsol": 0.489, "RPBE": 0.475}, {"member": "Hf", "note": "Its own record lists a doubt.", "r²SCAN+rVV10": 0.893, "PBEsol": 0.925, "RPBE": 0.803}, {"member": "Ta", "r²SCAN+rVV10": 0.458, "PBEsol": 0.484, "RPBE": 0.41}, {"member": "W", "r²SCAN+rVV10": 0.247, "PBEsol": 0.261, "RPBE": 0.239}, {"member": "Os", "r²SCAN+rVV10": -0.209, "PBEsol": -0.144, "RPBE": -0.151}, {"member": "Ir", "r²SCAN+rVV10": -0.082, "PBEsol": -0.038, "RPBE": -0.031}], "agreement": {"margin": 0.02, "all methods": {"on_each_member's_sign": {"agree": 11, "disagree": 0}, "on_each_pair's_order": {"agree": 53, "disagree": 1, "too_close_to_tell": 1}}, "r²SCAN+rVV10 against PBEsol": {"on_each_member's_sign": {"agree": 11, "disagree": 0}, "on_each_pair's_order": {"agree": 53, "disagree": 1, "too_close_to_tell": 1}, "mean_difference": -0.00845, "mean_absolute_difference_as_percent_of_the_mean_size": 7.5, "mean_absolute_difference_in_changes_between_members_as_percent_of_their_mean_size": 11.8}, "RPBE against PBEsol": {"on_each_member's_sign": {"agree": 11, "disagree": 0}, "on_each_pair's_order": {"agree": 53, "disagree": 0, "too_close_to_tell": 2}, "mean_difference": -0.0472, "mean_absolute_difference_as_percent_of_the_mean_size": 11.0, "mean_absolute_difference_in_changes_between_members_as_percent_of_their_mean_size": 14.1}}}]}